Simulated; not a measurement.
{"formula": "YCo3Si2", "space_group": "P6/mmm", "property": "orbital make-up of the electronic states", "method": {"name": "r²SCAN, with Löwdin's projections of the states", "program": "our DFT code", "known_error": "In our tests on 61 crystals, our DFT code and VASP agreed within 0.05 eV on a centre and 1 point on a share nine times in ten, but another choice of orbitals often changes a share by 10 to 60% of itself, and typically moves a centre by 0.1 eV, or by 0.3 for an early metal's d and 0.7 for a metal's p."}, "notes": ["Our DFT code projects the states on free atoms' orbitals, made orthogonal by Löwdin's method, and our own script averages over energy, so counts and shares are approximate.", "A shell's centre is the mean energy of the middle 80% of its filled states, over all its element's atoms, and its marks are the means around their 10% and 90% points. Its count includes its share of the bonds, so a formally empty shell has one too.", "Energies are from the Fermi level, and states are counted down to −12 eV, or −17 for Y 4d and Si 3p. A shell may have gaps between its marks, so its centre is a mean and needn't be a level. Weight in a distant band can pull a mark far out, and the centre too.", "Densities of states are of both spins, and are converged to about 5%, except beside narrow peaks and in dips. Those at the Fermi level are averaged over about 0.1 eV, so beside a steep edge they take in its tail.", "The rest of the states lies in shells that aren't named, such as most elements' outer s, or in no orbital, as between the atoms. Most metals' empty p shells aren't projected on, so their neighbours' counts and shares take in part of that weight.", "The d shell of Y is wide enough to take in part of the neighbours' states, so its weight in the filled states and at the Fermi level can be too high.", "The remaining notes are on the crystal's structure and ground state.", "r²SCAN puts the magnetic metals Cr, Fe and Co too low in energy beside many of their compounds, so one that has been made can seem unstable, most of all where that element is among its competing phases."], "caution": "The crystal's structure or ground state is in some doubt; see the notes after the results.", "structure": {"cell": {"a": 5.16, "c": 3.476}, "sites": [["Y", "1a", 0, 0, 0], ["Co", "3g", 0.5, 0, 0.5], ["Si", "2c", "1/3", "2/3", 0]], "relaxed_in": "r²SCAN", "starting_structure": "a calculated one from the Open Quantum Materials Database"}, "values": {"filled_shells": {"Y 4d": {"electrons_per_atom": 2.3, "centre_eV": -2.65, "lower_mark_eV": -7.8, "upper_mark_eV": -0.7}, "Co 3d": {"electrons_per_atom": 8.0, "centre_eV": -1.8, "lower_mark_eV": -3.9, "upper_mark_eV": -0.6}, "Si 3p": {"electrons_per_atom": 2.9, "centre_eV": -4.12, "lower_mark_eV": -6.9, "upper_mark_eV": -1.5}}, "states_at_the_fermi_level_per_eV_per_atom": 0.4, "mean_states_per_eV_per_atom_in_ranges_from_the_fermi_level": {"−1.5 to 0 eV": 1.37, "−0.3 to 0 eV": 0.48, "0 to 0.3 eV": 0.37, "0 to 1.5 eV": 0.57}, "shares_at_the_fermi_level_percent": {"Co 3d": 63, "Si 3p": 16, "Y 4d": 9, "the rest": 12}, "states_at_the_fermi_level_per_eV_per_atom_of_its_element": {"Y 4d": 0.23, "Co 3d": 0.51, "Si 3p": 0.19}}, "ground_state": {"method": "r²SCAN", "program": "our DFT code", "energy_above_hull_meV_per_atom": 46, "magnetic_order": "none"}, "notes_on_the_results": {"notes": ["Within 1.5 eV of the Fermi level the density of states, per eV and atom and averaged over about 0.1 eV, is highest (2.21) at −1.00 eV. It stays above half of that from −2.03 to −0.43 eV, which reaches beyond those 1.5 eV. Within 1.5 eV of the Fermi level it is lowest (0.34) at +0.30 eV.", "The remaining notes are on the crystal's structure and ground state.", "Another structure of this formula, one built by analogy with a form of ErCo₃Si₂, in space group Imma, lies 21 meV per atom below the crystal."]}, "run_times": {"this_property": ["Our DFT code, r²SCAN single point with density of states (6 atoms, 640 k-points, 4,275-point k-mesh for the density of states): 22 s on 4 vCPUs (AMD EPYC)."]}}